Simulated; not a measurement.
{"formula": "Cs3HSe2O8", "space_group": "C2/m", "property": "elastic stiffness", "method": {"name": "r²SCAN, from the stresses under strains of about 1% with the atoms relaxed, at 0 K", "program": "dft", "known_error": "In our tests of r²SCAN on semiconductors and insulators without moments, the bulk modulus was typically 6% from the measured one (167 crystals), and the shear modulus 4%, mostly too high (57)."}, "notes": ["The constants are the independent ones, in Voigt's notation, with x along a and y in the plane of a and b.", "The first three moduli are a polycrystal's, as Hill's means of Reuss's and Voigt's bounds, and they give the sound speeds and the Debye temperature. The hydrostatic bulk modulus is a single crystal's, in the limit of zero pressure. The minimum conductivity is Cahill's estimate of what vibrations alone would carry in the same solid fully disordered, at high temperature, and isn't the crystal's.", "An elastically stable crystal can still have unstable vibrations.", "The remaining notes are on the crystal's structure and ground state.", "The gap in r²SCAN is typically 20 to 30% too narrow, by our tests."], "values": {"bulk_modulus_GPa": 21.9, "shear_modulus_GPa": 10.2, "young_modulus_GPa": 26.5, "poisson_ratio": 0.3, "elastically_stable": true, "elastic_constants_GPa": {"C11": 34.4, "C12": 16.4, "C13": 15.0, "C22": 42.6, "C23": 14.8, "C33": 32.0, "C44": 11.6, "C55": 12.2, "C66": 11.0, "C15": 8.4, "C25": -2.5, "C35": -0.3, "C46": -2.8}, "density_g_per_cm3": 4.16, "hydrostatic_bulk_modulus_GPa": 21.5, "bulk_modulus_bounds_GPa": [21.5, 22.4], "shear_modulus_bounds_GPa": [9.3, 11.1], "universal_anisotropy_index": 1.0, "bulk_over_shear_modulus": 2.14, "young_moduli_along_x_y_z_GPa": [17.9, 29.5, 23.1], "linear_compressibilities_along_x_y_z_per_TPa": [19.8, 9.03, 17.7], "longitudinal_sound_speed_km_per_s": 2.92, "transverse_sound_speed_km_per_s": 1.57, "mean_sound_speed_km_per_s": 1.75, "debye_temperature_K": 193, "minimum_lattice_thermal_conductivity_W_per_m_K": 0.46}, "structure": {"cell": {"a": 10.932, "b": 6.382, "c": 8.458, "beta": 112.09}, "sites": [["Cs", "2a", 0, 0, 0], ["Cs", "4i", 0.1973, 0, 0.609], ["H", "2b", 0, 0.5, 0], ["Se", "4i", 0.4301, 0, 0.2358], ["O", "4i", 0.2893, 0, 0.2608], ["O", "4i", 0.3961, 0, 0.0214], ["O", "8j", 0.0165, 0.2875, 0.3112]], "relaxed_in": "r²SCAN", "starting_structure": "a calculated one from the Materials Project"}, "ground_state": {"method": "r²SCAN", "program": "dft", "energy_above_hull_meV_per_atom": 0, "magnetic_order": "none"}, "run_times": {"this_property": ["r²SCAN relaxation in a fixed cell for the elastic constants, 9 runs (14 atoms, 75 k-points): from 10 s (3 steps) to 26 s (6 steps) on 16 vCPUs (AMD EPYC), summing to 2.6 min."]}}